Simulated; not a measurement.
{"formula": "Rb2NbF7", "space_group": "C2/c", "property": "orbital make-up of the electronic states", "method": {"name": "r²SCAN, with Löwdin's projections of the states", "program": "our DFT code", "known_error": "In our tests on 61 crystals, our DFT code and VASP agreed within 0.05 eV on a centre and 1 point on a share nine times in ten, but another choice of orbitals often changes a share by 10 to 60% of itself, and typically moves a centre by 0.1 eV, or by 0.3 for an early metal's d and 0.7 for a metal's p."}, "notes": ["Our DFT code projects the states on free atoms' orbitals, made orthogonal by Löwdin's method, and our own script averages over energy, so counts and shares are approximate.", "A shell's centre is the mean energy of the middle 80% of its filled states, over all its element's atoms, and its marks are the means around their 10% and 90% points. Its count includes its share of the bonds, so a formally empty shell has one too.", "What a shell has below the lowest energy that is counted, as in the 2s bands of N, O and F, is left out, so its count can be short.", "Energies are from the valence-band top, and states are counted down to −12 eV, or −17 for Rb 4p. A shell may have gaps between its marks, so its centre is a mean and needn't be a level. Weight in a distant band can pull a mark far out, and the centre too.", "The shares of the highest filled and the lowest empty state are means over any states that are degenerate with them. Those within 0.3 eV can differ, since a flatter band nearby can outweigh that state.", "The rest of the states lies in shells that aren't named, such as most elements' outer s, or in no orbital, as between the atoms. Most metals' empty p shells aren't projected on, so their neighbours' counts and shares take in part of that weight.", "These states are calculated without spin–orbit coupling, which would split Rb 4p.", "The remaining notes are on the crystal's structure and ground state.", "The gap of a halide in r²SCAN is typically 25 to 35% too narrow, by our tests."], "caution": "The crystal's structure or ground state is in some doubt; see the notes after the results.", "structure": {"cell": {"a": 14.146, "b": 6.892, "c": 9.23, "beta": 130.41}, "sites": [["Rb", "8f", 0.1756, 0.0403, 0.2545], ["Nb", "4e", 0, 0.5737, 0.25], ["F", "4e", 0, 0.8673, 0.25], ["F", "8f", 0.077, 0.3612, 0.0106], ["F", "8f", 0.106, 0.3456, 0.3897], ["F", "8f", 0.153, 0.3621, 0.7987]], "relaxed_in": "r²SCAN", "starting_structure": "a calculated one from the Alexandria database"}, "values": {"filled_shells": {"Rb 4p": {"electrons_per_atom": 6.0, "centre_eV": -6.73, "lower_mark_eV": -6.9, "upper_mark_eV": -6.3}, "Nb 4d": {"electrons_per_atom": 2.1, "centre_eV": -3.34, "lower_mark_eV": -3.7, "upper_mark_eV": -2.9}, "F 2p": {"electrons_per_atom": 5.6, "centre_eV": -1.58, "lower_mark_eV": -3.4, "upper_mark_eV": -0.2}}, "shares_within_0.3_eV_of_the_valence_band_top_percent": {"F 2p": 99, "the rest": 1}, "shares_within_0.3_eV_of_the_conduction_band_bottom_percent": {"Nb 4d": 72, "F 2p": 22, "the rest": 7}, "shares_of_the_highest_filled_state_percent": {"F 2p": 99, "the rest": 1}, "shares_of_the_lowest_empty_state_percent": {"Nb 4d": 72, "F 2p": 21, "the rest": 7}}, "ground_state": {"method": "r²SCAN", "program": "our DFT code", "energy_above_hull_meV_per_atom": 25, "magnetic_order": "none"}, "notes_on_the_results": {"notes": ["The highest energy at which Rb 4p holds most of the states is −6.55 eV, and the next band begins 2.75 eV above that.", "The remaining notes are on the crystal's structure and ground state.", "The crystal's relaxation moved far from the starting structure.", "The crystal lies 25 meV per atom above another structure of this formula, one built by analogy with a form of K₂NbF₇, in space group P2_1/c."]}, "run_times": {"this_property": ["Our DFT code, r²SCAN single point with density of states (20 atoms, 5×5×5 k-mesh, 10×10×10 k-mesh for the density of states): 2.1 min on 16 vCPUs (Intel Xeon)."]}}